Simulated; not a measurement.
{"formula": "GeSi15", "space_group": "P1", "property": "relaxed structure and formation energy", "method": {"name": "r²SCAN", "program": "dft", "known_error": "On alloys and other crystals with few anions or none in our tests, it missed measured formation enthalpies by 0.05 eV per atom and volumes by 1.5% on average. Its competing phases and elements may have used one too. Put on one zero, their energies agreed within 0.13 meV per atom in nine of ten, but about one magnetic run in fifty ended in another state."}, "notes": ["A learned potential took the relaxation's first steps, and DFT finished it. No distortion of lower symmetry was looked for, except any that an order of spins or orbitals brings, so the crystal may be unstable against one.", "The hull is built from a list of measured and predicted phases of these elements, in the same method. Most of those were relaxed by a learned potential and then loosely by DFT, which in a few left the potential's cell as it was.", "A label such as Ge1 counts that element's sites, in the structure's order.", "The formation energy is relative to diamond Ge and diamond Si.", "Our list of phases has no other structure of this formula, so none was compared."], "caution": "Some of these results are doubtful; see the notes after them.", "values": {"formation_energy_eV_per_atom": 0.002, "energy_above_hull_meV_per_atom": 2, "cohesive_energy_eV_per_atom": 4.62, "band_gap_eV": 0.76, "density_g_per_cm3": 2.52, "volume_Å3_per_atom": 20.31, "magnetic_order": "none", "dimensions_of_bonding": 3, "is_polar": true, "nearest_neighbours_Å": {"Si–Si": 2.35, "Ge–Si": 2.39}, "neighbours": {"Ge1 and Ge2": "4 Si at 2.39 to 2.40 Å [tetrahedron]", "Si1, Si3, Si4, Si6, Si7, Si9, Si11, Si12, Si13, Si14, Si15, Si16, Si17, Si20, Si21, Si22, Si23, Si24, Si25, Si26, Si28, Si29 and Si30": "4 Si at 2.35 to 2.36 Å [tetrahedron]", "Si2, Si5, Si8, Si10, Si18 and Si19": "3 Si at 2.35 to 2.36 Å and 1 Ge at 2.39 to 2.40 Å", "Si27": "2 Si at 2.35 Å and 2 Ge at 2.39 Å"}, "shortest_distances_of_other_pairs_Å": {"Ge–Ge": 3.88}, "lowest_mixture_of_other_formulas": [{"formula": "Si", "share_of_atoms": 0.938}, {"formula": "Ge", "share_of_atoms": 0.062}], "energy_above_that_mixture_meV_per_atom": 2}, "structure": {"cell": {"a": 8.628, "b": 9.451, "c": 9.45, "alpha": 70.53, "beta": 68.59, "gamma": 68.58}, "sites": [["Ge", "1a", 0, 0, 0], ["Ge", "1a", 0.2509, 0.3141, 0.8117], ["Si", "1a", 0.0006, 0.7513, 0.7488], ["Si", "1a", 0.0007, 0.0014, 0.7457], ["Si", "1a", 0.0007, 0.7504, 0.4994], ["Si", "1a", 0.25, 0.0633, 0.3113], ["Si", "1a", 0.2501, 0.3132, 0.5586], ["Si", "1a", 0.2512, 0.0629, 0.5605], ["Si", "1a", 0.2506, 0.5631, 0.0625], ["Si", "1a", 0.2512, 0.5674, 0.8116], ["Si", "1a", 0.2509, 0.8128, 0.3128], ["Si", "1a", 0.254, 0.8108, 0.0634], ["Si", "1a", 0.5003, 0.1252, 0.1252], ["Si", "1a", 0.5004, 0.3755, 0.124], ["Si", "1a", 0.5001, 0.6249, 0.3754], ["Si", "1a", 0.5, 0.3757, 0.3737], ["Si", "1a", 0.5008, 0.8763, 0.6247], ["Si", "1a", 0.5016, 0.6266, 0.6242], ["Si", "1a", 0.5016, 0.875, 0.8746], ["Si", "1a", 0.504, 0.1233, 0.8754], ["Si", "1a", 0.7469, 0.9364, 0.1905], ["Si", "1a", 0.7496, 0.4391, 0.9369], ["Si", "1a", 0.7494, 0.1887, 0.4371], ["Si", "1a", 0.7493, 0.6875, 0.1875], ["Si", "1a", 0.7506, 0.9382, 0.438], ["Si", "1a", 0.7506, 0.1888, 0.6863], ["Si", "1a", 0.7508, 0.4383, 0.6869], ["Si", "1a", 0.7511, 0.6883, 0.9367], ["Si", "1a", 0.997, 0.2532, 0.0022], ["Si", "1a", 0.9994, 0.2514, 0.2508], ["Si", "1a", 1, 0.5011, 0.4987], ["Si", "1a", 0.9998, 0.5014, 0.2493]], "relaxed_in": "r²SCAN", "before_relaxation": {"source": "a calculated one from the Open Quantum Materials Database", "space_group": "P1", "cell": {"a": 8.663, "b": 9.49, "c": 9.49, "alpha": 70.53, "beta": 68.59, "gamma": 68.58}, "sites": [["Ge", "1a", 0, 0, 0], ["Ge", "1a", 0.2511, 0.314, 0.8117], ["Si", "1a", 0.0001, 0.7511, 0.7488], ["Si", "1a", 0.0006, 0.0013, 0.745], ["Si", "1a", 0.0006, 0.7505, 0.4994], ["Si", "1a", 0.2502, 0.0633, 0.3114], ["Si", "1a", 0.2503, 0.3133, 0.5578], ["Si", "1a", 0.2513, 0.0628, 0.5604], ["Si", "1a", 0.2508, 0.5629, 0.0629], ["Si", "1a", 0.251, 0.568, 0.8117], ["Si", "1a", 0.251, 0.8129, 0.3129], ["Si", "1a", 0.2547, 0.8103, 0.0636], ["Si", "1a", 0.5002, 0.1255, 0.1254], ["Si", "1a", 0.5004, 0.3756, 0.1243], ["Si", "1a", 0.5003, 0.6252, 0.3752], ["Si", "1a", 0.5006, 0.3759, 0.3736], ["Si", "1a", 0.5007, 0.8761, 0.6247], ["Si", "1a", 0.5016, 0.6265, 0.6242], ["Si", "1a", 0.5018, 0.8747, 0.8746], ["Si", "1a", 0.5047, 0.1226, 0.8758], ["Si", "1a", 0.7462, 0.9365, 0.191], ["Si", "1a", 0.749, 0.4395, 0.937], ["Si", "1a", 0.7497, 0.1886, 0.4371], ["Si", "1a", 0.7495, 0.6874, 0.1876], ["Si", "1a", 0.7503, 0.9382, 0.4382], ["Si", "1a", 0.7506, 0.1888, 0.6862], ["Si", "1a", 0.7506, 0.4384, 0.687], ["Si", "1a", 0.7509, 0.6884, 0.937], ["Si", "1a", 0.9962, 0.2539, 0.0029], ["Si", "1a", 0.9996, 0.2514, 0.2514], ["Si", "1a", 0.9998, 0.5013, 0.4989], ["Si", "1a", 0.9999, 0.5015, 0.2495]]}}, "notes_on_the_results": {"notes": ["No moments survive from a start with parallel spins.", "Whether the band gap is direct is left open, since the calculated cell is nearly 16 copies of a smaller one, whose bands it folds together.", "At its size, the gap in r²SCAN is typically 20 to 40% too narrow, by our tests, and can be under half the real one."]}, "run_times": {"relaxation_and_ground_state": ["The learned potential PET-MAD, first guess at the structure, which DFT may not use (32 atoms): 19 s on 4 vCPUs (AMD EPYC).", "r²SCAN single point, 2 runs (32 atoms): 19 s (3×3×3 k-mesh, spin-polarised) and 40 s (80 k-points) on 16 vCPUs (AMD EPYC).", "r²SCAN relaxation (32 atoms, 36 k-points, 4 steps): 24 s on 16 vCPUs (AMD EPYC).", "r²SCAN single point with band energies, 5 runs (32 atoms, 36 k-points): from 22 s (bands at 15 k-points) to 1.7 min (bands at 155 k-points) on 16 vCPUs (AMD EPYC), summing to 3.6 min.", "Together these used 80 vCPU-minutes."]}}